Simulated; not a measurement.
{"formula": "UVN2", "space_group": "Pnma", "property": "electric field gradients and quadrupole couplings", "method": {"name": "r²SCAN", "program": "dft", "known_error": "In our tests on 74 crystals, none a known magnet or with a U, 83 quadrupole couplings lay typically 10% from the measured ones, but small ones can be far off, and in four salts with nearly degenerate d orbitals Fe's Mössbauer splittings were mostly 1.6 to 3 times too large."}, "notes": ["The gradients are for atoms at rest. Vzz is the tensor's principal value of largest size. A coupling is the size of eQVzz/h, for the isotope's tabulated quadrupole moment Q (Stone, IAEA, INDC(NDS)-0833, 2021). A site's number counts its element's sites in the structure's order.", "Spin–orbit coupling is left out, which can move the gradients at and beside U. In our tests it moved some heavy elements' by next to nothing, and Bi's in Bi₂Se₃ by over half.", "The remaining notes are on the crystal's structure and ground state.", "A partly filled 5f shell has several states in r²SCAN, and a calculation can end in one that is up to 0.1 eV per atom above the lowest, with another gap and another ranking of the magnetic orders. In our tests, r²SCAN's volumes for metals with moments on uranium ran from 4% too small to 7% too large. In our tests against measurement, r²SCAN bound U₂N₃ too strongly, by 0.12 to 0.15 eV per atom, though it had UN's formation energy right.", "DFT can miss strong correlation in the 5f bands of uranium, so the real states at the Fermi level may be quite different.", "r²SCAN can give a metal moments that are too large, or that the real one lacks, and can choose the wrong order."], "caution": "Some of these results are doubtful; see the notes after them.", "values": {"sites": {"U": {"Vzz_1e21_V_per_m2": null}, "V": {"Vzz_1e21_V_per_m2": -1.85, "asymmetry": 0.59, "Vzz_axis": "towards a neighbouring N", "isotope": "51V", "quadrupole_coupling_size_MHz": 2.33, "highest_NQR_line_MHz": 0.481}, "N1": {"Vzz_1e21_V_per_m2": 2.17, "asymmetry": 0.28, "isotope": "14N", "quadrupole_coupling_size_MHz": 1.07, "highest_NQR_line_MHz": 0.877}, "N2": {"Vzz_1e21_V_per_m2": -0.9, "asymmetry": 0.65, "isotope": "14N", "quadrupole_coupling_size_MHz": 0.444, "highest_NQR_line_MHz": 0.405}}}, "structure": {"cell": {"a": 5.499, "b": 3.142, "c": 10.695}, "sites": [["U", "4c", 0.0757, 0.25, 0.1444], ["V", "4c", 0.4301, 0.25, 0.9024], ["N", "4c", 0.1699, 0.25, 0.7534], ["N", "4c", 0.2408, 0.25, 0.4919]], "relaxed_in": "r²SCAN", "starting_structure": "a measured one from the Crystallography Open Database"}, "ground_state": {"method": "r²SCAN", "program": "dft", "energy_above_hull_meV_per_atom": 0, "magnetic_order": "antiferromagnetic", "kind_of_order_is_decided_in_this_method": false}, "notes_on_the_results": {"notes": ["In 10²¹ V/m², Vzz comes out as +11.5 (asymmetry 0.86) at U. That isn't given as a value, since the f shell may be partly filled, and this calculation can't be relied on for which of its orbitals are filled.", "By Löwdin's projections, V's d orbitals hold 3.72 electrons, and dxy + dx²−y² − (dxz + dyz)/2 − dz² is −0.03, with z along the axis of Vzz. These counts move charge from anions to cations, so they compare only between sites with like neighbours, and to about 0.03 electron. A positive imbalance makes Vzz more positive, but uneven p orbitals, which aren't counted, often outweigh it.", "At N1 and N2, a coarser mesh of k-points may change the gradient by up to a quarter, or by 0.04 × 10²¹ V/m² where it is small.", "The gradients are those of the magnetic state, whose order, uneven filling of the orbitals or slight distortion can give a site a gradient or an asymmetry that the structure's symmetry forbids. Where it makes a site's atoms differ, the largest is given. Vzz runs from −1.85 to −1.79 at V, from −9.9 to +11.5 at U and from −0.90 to −0.69 at N2. An NQR line leaves out the hyperfine field of that order, which would split it.", "Where the asymmetry is near 1, Vzz's sign and axis say little.", "The remaining notes are on the crystal's structure and ground state.", "The ground state's moments on uranium are the spins alone, without the orbital moments that spin–orbit coupling brings. The real moments on uranium, and their order, may be quite different, and in many such metals they vanish.", "The magnetic order is undecided, since the lowest states are too close to rank with confidence."]}, "run_times": {"this_property": ["r²SCAN single point with electric field gradients, 2 runs (16 atoms, spin-polarised): 3.9 min (504 k-points) and 8.1 min (1,000 k-points) on 16 vCPUs (AMD EPYC).", "r²SCAN single point (16 atoms, 504 k-points, spin-polarised): 4.2 min on 16 vCPUs (AMD EPYC).", "Together these used 4.3 vCPU-hours."]}}